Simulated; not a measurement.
{"formula": "PbZn(SO4)2", "space_group": "R-3", "property": "band gap", "method": {"name": "HSE06, without phonons or spin–orbit coupling, but for the values that name the coupling", "program": "dft", "known_error": "In our tests on 56 compounds of Tl, Pb or Bi, HSE06 without spin–orbit coupling missed the measured gap by 0.5 eV on average, and was usually too wide."}, "notes": ["The change that spin–orbit coupling makes to the gap is from HSE06 made self-consistent with it.", "In our tests on 16 gaps under 4 eV, HSE06 with the coupling was 0.2 eV narrower than measured on average, and it can be 1 eV narrower in an ionic crystal.", "Coordinates of k are in the reciprocal axes of the conventional cell."], "values": {"band_gap_eV": 6.06, "gap_type": "indirect", "valence_top_at": "zone-boundary point k = (0, 0.5, 1)", "conduction_bottom_at": "zone-boundary point k = (0, 0, 1.5)", "least_direct_gap_eV": 6.25, "least_direct_gap_at": "zone-boundary point k = (0, 0, 1.5)", "band_gap_with_spin_orbit_eV": 5.34, "least_direct_gap_with_spin_orbit_eV": 5.52}, "structure": {"cell": {"a": 4.81, "c": 21.465}, "sites": [["Pb", "3a", 0, 0, 0], ["Zn", "3b", 0, 0, 0.5], ["S", "6c", 0, 0, 0.2459], ["O", "6c", 0, 0, 0.3153], ["O", "18f", 0.0098, 0.2978, 0.225]], "relaxed_in": "r²SCAN", "starting_structure": "a calculated one from the Alexandria database"}, "ground_state": {"method": "r²SCAN", "program": "dft", "energy_above_hull_meV_per_atom": 15, "band_gap_eV": 4.89, "band_gap_with_spin_orbit_eV": 4.17, "magnetic_order": "none"}, "run_times": {"this_property": ["HSE06 single point (12 atoms, 32 k-points): 10 s on 16 vCPUs (Intel Xeon).", "HSE06+SOC single point (12 atoms, 32 k-points): 57 s on 16 vCPUs (Intel Xeon).", "Together these used 18 vCPU-minutes."]}}